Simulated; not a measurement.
{"formula": "BaZn6Ge2", "space_group": "P4/mmm", "property": "optical response and colour of a metal", "method": {"name": "r²SCAN", "program": "dft", "known_error": "In our tests on 21 metals, its reflectance near 633 nm missed the measured one by 4 percentage points in the median, but by 19 to 28 in copper, TiN and AuAl₂, and in an earlier test by 38 in VN."}, "notes": ["The spectrum is that of independent particles, without local fields or spin–orbit coupling. The free electrons' damping isn't calculated, but taken as 0.1 eV. The transitions between bands are smeared by 0.1 eV, and their lifetimes, which would smooth peaks and dips, are left out.", "A reflectance is a flat surface's at normal incidence, and the colour is that of its mirror reflection in daylight. They and ε are means over polarisations. The film is free-standing and has that mean ε, and the sunlight is AM1.5G. The sphere is far smaller than the wavelength, and a value for a range is a mean over photon energy.", "The lowest plasmon is taken as the first energy at which ε₁ rises through zero with an ε₂ under 2, or under 5 if that zero is sharp. The strongest peak of energy loss can lie far higher. Over 8 eV ε₁ often grazes zero, so the plasmon can be many eV wide, and another zero could have counted. Its energy hasn't been tested against measurement."], "structure": {"cell": {"a": 4.186, "c": 9.542}, "sites": [["Ba", "1a", 0, 0, 0], ["Zn", "1b", 0, 0, 0.5], ["Zn", "1d", 0.5, 0.5, 0.5], ["Zn", "4i", 0, 0.5, 0.3224], ["Ge", "2h", 0.5, 0.5, 0.1696]], "relaxed_in": "r²SCAN", "starting_structure": "a calculated one from the Alexandria database"}, "values": {"unscreened_plasma_energy_of_free_electrons_eV": 4.96, "polarisation_of_plasmon_and_onset": "none, as they are those of the mean ε", "lowest_plasmon_eV": 12.37, "interband_onset_eV": null, "reflectance_percent": {"450 nm": 66, "550 nm": 59, "633 nm": 58, "650 nm": 58}, "permittivity_at_633_nm": {"ε1": 2.9, "ε2": 29}, "interband_ε2": {"0.5 eV": 55, "0.75 eV": 45, "1 eV": 24, "1.25 eV": 27, "1.5 eV": 26, "2 eV": 28, "3 eV": 23, "5 eV": 3.9}, "colour_CIELAB": {"L*": 82, "a*": -1, "b*": -6, "C*": 6}, "sunlight_absorbed_by_an_opaque_piece_percent": 38, "daylight_through_a_10_nm_film_percent": 14, "width_of_hyperbolic_range_eV": 0.0, "absorption_of_a_small_sphere_in_water_um2_per_um3": {"400 to 700 nm": 8.3, "700 to 1350 nm": 4.7}, "mean_interband_ε2_from_800_to_2500_nm": 34}, "ground_state": {"method": "r²SCAN", "program": "dft", "energy_above_hull_meV_per_atom": 88, "magnetic_order": "none"}, "notes_on_the_results": {"notes": ["The free electrons' plasma energy is 4.96 eV (4.9 across c and 5.0 along c). The mean ε₁ first rises through zero at 1.13 eV, but with an ε₂ of 27 that is too damped to count as a plasmon. The lowest zero that is sharp, or has little loss, is the plasmon at 12.37 eV.", "Up to 8 eV, the mean ε₂ of the transitions between bands has local peaks of 58 at 0.6 eV and 37 at 2.4 eV. It is already over 1 at 0.3 eV, the lowest energy that is looked at, so no onset is given. A clear window, in which it stays under 1 just above the plasmon, is looked for only where the plasmon lies under 5 eV.", "At 633 nm, by axis, ε is 6.6 + 26i across c and −4.6 + 35i along c. Depending on the polarisation, it reflects 55% across c and 65% along c, a contrast of 10 points.", "The absorption of a small sphere of it in water has no strong, clear peak between 0.5 and 5 eV, but rises to 75 μm² per μm³ by 5 eV. The sphere's plasmon needs ε₁ near −3.5 and a small ε₂.", "From 1.07 eV to 2.49 eV, ε₁ is negative for one polarisation and positive for another. But to count as hyperbolic it has to be larger in size than ε₂ in both, and no such range is 0.05 eV wide. Within that stretch it comes nearest at 2.33 eV, where ε is 14 + 33i across c and −13 + 33i along c."]}, "run_times": {"this_property": ["r²SCAN single point with independent-particle optics (9 atoms, 384 k-points, 192-point k-mesh for the optics, 111 bands, k·p interpolation between the k-points): 56 s on 4 vCPUs (AMD EPYC)."]}}